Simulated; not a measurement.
{"formula": "Ce4Ni7In8", "space_group": "Cmmm", "property": "a calculation that gave no result", "of": {"calculation": "relaxation and ground state"}, "method": {"name": "r²SCAN", "program": "dft"}, "structure": {"cell": {"a": 14.752, "b": 24.184, "c": 4.395}, "sites": [["Ce", "4g", 0.3159, 0, 0], ["Ce", "4j", 0, 0.1063, 0.5], ["Ce", "8p", 0.1718, 0.3232, 0], ["Ni", "4h", 0.1217, 0, 0.5], ["Ni", "8p", 0.1383, 0.1539, 0], ["Ni", "8p", 0.143, 0.0544, 0], ["Ni", "8q", 0.0946, 0.4051, 0.5], ["In", "2a", 0, 0, 0], ["In", "2c", 0.5, 0, 0.5], ["In", "4i", 0, 0.2227, 0], ["In", "4i", 0, 0.4137, 0], ["In", "4j", 0, 0.3095, 0.5], ["In", "8q", 0.1579, 0.2161, 0.5], ["In", "8q", 0.225, 0.0938, 0.5]], "relaxed_in": null, "starting_structure": "a measured one from the Crystallography Open Database"}, "notes_on_the_results": {"notes": ["It was stopped before it finished."]}, "run_times": {"relaxation_and_ground_state": ["The learned potential PET-OMat, first guess at the structure, which DFT may not use (38 atoms): 12 s on 4 vCPUs (Intel Xeon).", "r²SCAN single point, 17 runs (spin-polarised): from 8.7 min (38 atoms, 81 k-points, light settings) to 77 min (76 atoms, 45 k-points, light settings) on 16 vCPUs, summing to 11 h.", "r²SCAN single point, 16 runs (spin-polarised): from 11 min (76 atoms, 45 k-points, light settings) to 3.6 h (76 atoms, 42 k-points, light settings) on 32 vCPUs (Intel Xeon), summing to 13 h.", "r²SCAN relaxation, with its SCF unconverged (38 atoms, 56 k-points, spin-polarised): 5.3 min on 16 vCPUs (AMD EPYC).", "r²SCAN relaxation (38 atoms, 56 k-points, spin-polarised, 7 steps): 2.0 h on 32 vCPUs (Intel Xeon).", "r²SCAN single point, with its SCF unconverged, 30 runs (spin-polarised): from 5.0 min (38 atoms, 81 k-points, light settings) to 79 min (76 atoms, 45 k-points, light settings) on 16 vCPUs, summing to 16 h.", "r²SCAN single point (38 atoms, 81 k-points, light settings): 23 s on 16 vCPUs (Intel Xeon).", "Together these used 910 vCPU-hours."]}}